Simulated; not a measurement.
{"kind": "the pinning of a ferroelectric domain wall by a point defect", "material": "GaN", "phase": "wurtzite (P6₃mc), whose non-polar parent has flat hexagonal layers. That phase is assumed, and needn't be the stable one, nor switch in practice", "condition": "on its own relaxed lattice", "wall": "180° wall on (10-10), the zigzag inversion boundary IDB*", "defect": "Zn in place of Ga, with a charge of −1", "site": "at (0.333, 0.667, 0) of the non-polar parent's cell", "method": "Plane-wave PAW DFT at 0 K, with no applied field and no zero-point energy, in our DFT code, whose builds are named with the runs below. The main method is r²SCAN+rVV10, on whose forces the structures were relaxed. The periodic cell has 216 sites and two walls, and is 25 Å long. Its vectors are held at the clean cell's, midway through a step. The defect repeats every 9.5 Å along the wall, one to 99 Å², and every energy is for that area. A uniform background balances its charge, with no correction. Its images make a charged sheet, whose field can attract a wall that is more polarisable than a domain. One wall was put at 4 places, 2.8 Å apart. At each, the defect began on its own site, wherever the switching had carried that, and its diffusion wasn't searched. Deep in a domain the defect lies 7.3 Å or more from either wall. Each time DFT relaxed it, the learned potential PET-MAD then relaxed 11 shaken copies, and DFT tried the lowest other forms that it found, and those from the wall's other places, if any. A wall's stated distance leaves out any slide or lean of under a fifth of a step. At its lowest place, the host's moves and any empty site count from a clean cell whose wall lies only about there, which can shift them by 0.1 Å or more. A climbing elastic band joins each place to the next. It began on the clean wall's path, and on another too where PET-MAD found a lower one from other orders of the moving rows. The wall was held flat, so that all the rows of atoms in one plane reverse together, and PET-MAD proposed the band's steps. A wall that moves row by row meets lower barriers. The values in r²SCAN, PBEsol, LDA and HSE06 are single points on the main method's structures, stretched to each one's own lattice, which tend to agree better than separate relaxations would. Our DFT code's energies are on a shifted 2×2×1 k-mesh, at a cutoff of 540 eV (510 in HSE06). Its search for lower electronic states was on for each of those points, which were closed shells, without spin.", "numerical_checks": "For 55 cases in AlN, GaN and ZnO, a cell of 1.5 or 2 times the area, with longer columns, changed 54 bindings by 0.012 eV on average (7% of their mean size, and 0.15 eV at most, though some under 0.04 eV rose by half or more), and one by 0.22 eV, or 46% (GaN's N vacancy with a charge of +3, which took another form in the wider cell). But the barrier through the defect, less the clean wall's, fell in 46 of the 47 that have one, on average by about 100% of its mean size, and in nine enough to change its sign. For three defects in PbTiO₃, at 2.25 times the area, those two changes were 27% and 87%. For six at HfO₂'s Pbca wall, at twice the area, they were 7% and 104%, and for a charged vacancy the second changed sign. At another of HfO₂'s (010) walls three bindings fell by 8 to 38%, most for a charged vacancy that had held the wall partway through a step. So barriers, and such bindings, hold only for the cell that is named. Other walls of fluorites, and the niobates, hadn't been compared so. In 16 cases VASP's bindings on the same structures differed by 4% on average. Three times as many shaken copies changed none of 15 defects in AlN, HfO₂ and PbTiO₃ by over 1 meV, but shakes can miss a lower form altogether. Only fluorites can have had such starts, and the method says if they did. ", "series": ["The 180° wall on (10-10), the zigzag inversion boundary IDB*, in GaN, on its own relaxed lattice, with a defect at (0.333, 0.667, 0) of the non-polar parent's cell, in a supercell of 216 sites, changing the defect"], "lab_check": "No measured barrier or binding energy was found, nor any directly measured wall energy, so those are unchecked. The main method met five of six marks on walls' structure and gap, which were set beforehand. At GaN's (10-10) wall one domain's Ga layers lie 7.5 pm along c from the other's N layers, against a measured 8 ± 1 (7% less), and the wall expands by 4.7 pm, against 0 ± 4, which is the miss (1.7% of the planes' spacing; Labat et al., doi:10.1021/acsnano.5b03857). That plane is lower than (11-20), as is seen. The gap there is unchanged within 0.4%, where luminescence suggests a fall of 0.55% (arXiv:1607.04036). That met its mark only barely, so small changes of a gap shouldn't be trusted. In GaN with 31% Sc, the steps between facing columns are 2% larger for the metals, and 15% smaller for N, than those imaged in a film that its authors modelled at that share (arXiv:2312.08645).", "frame": "The wall lies in the xy plane, with the domain A above it and B below, and a step moves it upwards, so that B grows. From the non-polar parent, A's cations are shifted against its anions towards +x, and B's towards −x, and at a 90° wall both towards +z as well. A row is a line of atoms along x.", "meanings": "The binding energy is how far the lowest of the wall's places lies below the defect deep in the domain that it prefers. It's about zero or negative for a defect that repels the wall. The highest climb is the largest rise from any place to a later one as the wall passes, where steps beyond those calculated are taken to have the clean barrier.", "binding_energy_eV": {"r²SCAN+rVV10": 0.063, "r²SCAN": 0.061, "PBEsol": 0.053, "LDA": 0.057, "HSE06": 0.063}, "energy_deep_in_B_less_that_deep_in_A_eV": {"r²SCAN+rVV10": 0.0, "r²SCAN": 0.0, "PBEsol": 0.0, "LDA": 0.0, "HSE06": 0.0}, "clean_wall's_barrier_eV": {"r²SCAN+rVV10": 3.439, "r²SCAN": 3.418, "PBEsol": 3.305, "LDA": 3.459, "HSE06": 3.425}, "barrier_of_the_step_through_the_defect_upwards_and_downwards_eV": {"r²SCAN+rVV10": [3.593, 3.404], "r²SCAN": [3.576, 3.392], "PBEsol": [3.448, 3.278], "LDA": [3.597, 3.42], "HSE06": [3.592, 3.404]}, "highest_climb_to_pass_the_defect_upwards_and_downwards_eV": {"r²SCAN+rVV10": [3.593, 3.572], "r²SCAN": [3.576, 3.549], "PBEsol": [3.448, 3.423], "LDA": [3.597, 3.579], "HSE06": [3.592, 3.558]}, "agreement": "The methods agree on the sign of the defect's binding energy to the wall, and span 16% of the largest value. The methods agree on the sign of the barrier of the step through the defect, as the mean of its two directions, less the clean wall's, and span 32% of the largest value. The methods agree on the sign of the highest climb to pass the defect, in the harder direction, less the clean wall's barrier, and span 17% of the largest value.", "as_the_wall_passes": {"states": ["defect deep in A", "wall 3.7 Å below the defect", "top of band 1", "wall 0.9 Å below the defect", "top of band 2", "wall 1.8 Å above the defect", "top of band 3", "wall 4.6 Å above the defect", "defect deep in B"], "energies_eV": {"r²SCAN+rVV10": [0.0, -0.034, 3.508, -0.063, 3.529, 0.125, 3.45, 0.016, 0.0], "r²SCAN": [0.0, -0.034, 3.488, -0.061, 3.516, 0.124, 3.429, 0.016, 0.0], "PBEsol": [0.0, -0.031, 3.369, -0.054, 3.394, 0.117, 3.315, 0.015, 0.0], "LDA": [0.0, -0.032, 3.522, -0.057, 3.54, 0.12, 3.469, 0.015, 0.0], "HSE06": [0.0, -0.034, 3.495, -0.063, 3.528, 0.124, 3.437, 0.016, 0.0]}}, "in_r²SCAN+rVV10": {"clean_wall_energy_mJ_per_m2": 343, "single_domain": {"lattice_Å": {"a": 3.177, "c": 5.174}, "change_of_polarisation_as_the_wall_passes_by_Berry_phases_µC_per_cm2": 268.4}, "deep_in_A": {"Zn in place of Ga": {"distances_to_the_nearest_counter_ions_Å": [2.01, 2.01, 2.02, 2.02, 3.24], "Bader_charge": 1.12}, "furthest_move_of_a_host_atom": "N, by 0.08 Å"}, "deep_in_B": {"Zn in place of Ga": {"distances_to_the_nearest_counter_ions_Å": [2.01, 2.01, 2.02, 2.02, 3.24], "Bader_charge": 1.12}, "furthest_move_of_a_host_atom": "N, by 0.08 Å"}, "at_the_lowest_of_the_wall's_places": {"Zn in place of Ga": {"distances_to_the_nearest_counter_ions_Å": [1.98, 1.98, 2.02, 2.1, 3.19], "Bader_charge": 1.11}, "furthest_move_of_a_host_atom": "N, by 0.10 Å"}}, "from_the_last_filled_level_to_the_first_empty_one_on_the_k-mesh_deep_in_A_deep_in_B_and_at_the_lowest_place_eV": {"about": "The charged sheet bends the bands across this cell, which can narrow these by 1 eV or more, and in a squat cell its images can widen them. So they're neither the crystal's gap nor a lone defect's level.", "r²SCAN+rVV10": [2.94, 2.94, 2.86], "HSE06": [3.8, 3.8, 3.72], "with_the_walls_and_no_defect": {"r²SCAN+rVV10": 3.28, "HSE06": 4.11}}, "structure_in_r²SCAN+rVV10": {"about": "The atoms within 3.9 Å of the defect at the lowest of the wall's places, in Å from it.", "atoms": ["Zn 0.000 0.000 0.000", "N -0.625 -1.642 0.917", "N -0.625 1.642 0.917", "N -0.029 0.000 -2.020", "N 2.096 0.000 -0.042", "Ga 1.911 0.000 -1.941", "Ga -2.530 1.589 0.867", "Ga -2.531 -1.589 0.867", "Ga 0.042 -1.591 2.701", "Ga 0.042 1.591 2.701", "Ga 0.020 -3.164 0.000", "Ga 0.020 3.164 0.000", "Ga 2.625 -1.577 0.850", "Ga 2.625 1.577 0.850", "N -3.188 0.000 -0.002", "Ga -0.662 1.579 -2.830", "Ga -0.663 -1.579 -2.830", "N -0.593 0.000 3.634", "N 1.994 1.590 2.710", "N 1.994 -1.590 2.710", "N -0.045 -3.177 -1.955", "N -0.045 3.177 -1.954", "N 2.006 -3.179 -0.018", "N 2.006 3.179 -0.018", "Ga -3.226 0.000 -1.940"]}, "run_times": ["r²SCAN+rVV10 relaxation of the unit cell in our DFT code, with starts or steps proposed by the learned potential PET-MAD, and its Berry phases (4 atoms): 25 s on 8 vCPUs (AMD EPYC).", "r²SCAN+rVV10 relaxations and elastic bands of a clean wall in our DFT code, with starts or steps proposed by the learned potential PET-MAD (36 atoms): 317 s on 8 vCPUs (AMD EPYC).", "r²SCAN+rVV10 single points in our DFT code, with a search for lower electronic states (36 atoms): 57 s on 8 vCPUs (AMD EPYC).", "r²SCAN+rVV10 relaxations and elastic bands of the clean wall in the defect's cell, in our DFT code, with starts or steps proposed by the learned potential PET-MAD (216 atoms): 1,372 s on 32 vCPUs (AMD EPYC).", "r²SCAN+rVV10 relaxations of the defect with the wall at one place, in our DFT code, with starts or steps proposed by the learned potential PET-MAD, 6 runs (216 atoms): 127 to 186 s each on 16 vCPUs (AMD EPYC).", "r²SCAN+rVV10 relaxations in our DFT code, where the defect's forms at the wall's places differed, from each other's: 5 s on 16 vCPUs (AMD EPYC).", "r²SCAN+rVV10 elastic bands of one step of the wall, in our DFT code, with starts or steps proposed by the learned potential PET-MAD, 3 runs (216 atoms): 1,144 to 3,858 s each on 16 vCPUs (AMD EPYC).", "r²SCAN+rVV10 single points in our DFT code, with a search for lower electronic states, 2 runs (216 atoms): 288 to 1,187 s each on 16 vCPUs (AMD EPYC, Intel Xeon).", "r²SCAN relaxation of the unit cell in our DFT code, with starts or steps proposed by the learned potential PET-MAD, and its Berry phases (4 atoms): 25 s on 8 vCPUs (AMD EPYC).", "r²SCAN single points in our DFT code, with a search for lower electronic states, 2 runs (216 atoms): 179 to 635 s each on 16 vCPUs (AMD EPYC, Intel Xeon 6975P-C).", "PBEsol relaxation of the unit cell in our DFT code, with starts or steps proposed by the learned potential PET-MAD, and its Berry phases (4 atoms): 22 s on 8 vCPUs (AMD EPYC).", "PBEsol single points in our DFT code, with a search for lower electronic states, 2 runs (216 atoms): 154 to 906 s each on 16 vCPUs (AMD EPYC, Intel Xeon).", "LDA relaxation of the unit cell in our DFT code, with starts or steps proposed by the learned potential PET-MAD, and its Berry phases (4 atoms): 28 s on 8 vCPUs (AMD EPYC).", "LDA single points in our DFT code, with a search for lower electronic states, 2 runs (216 atoms): 149 to 868 s each on 16 vCPUs (AMD EPYC, Intel Xeon).", "HSE06 relaxation of the unit cell in our DFT code, with starts or steps proposed by the learned potential PET-MAD (4 atoms): 28 s on 8 vCPUs (AMD EPYC).", "HSE06 single points in our DFT code, with a search for lower electronic states (216 atoms): 109 s on one H200.", "HSE06 single points in our DFT code, with a search for lower electronic states (216 atoms): 9,157 s on 32 vCPUs (Intel Xeon)."]}